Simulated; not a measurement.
{"material": "amorphous SiO₂/largely crystalline HfO₂ with an oxide layer of 50% Ca and 50% Sc", "family": "dipole layers between amorphous silica and largely crystalline hafnia", "design": {"dopant": "Sc", "codopant": "Ca", "share": 50}, "added_cations_1e14_per_cm2": {"Ca": 3.63, "Sc": 3.63}, "method": "Learned potentials made this structure. NEP89 quenched the two films, and PET-MAD relaxed them, and then, with every mass set to 25 u, melted the middle of the stack at 5000 K, held it at 3200 K for 4.5 ps, cooled it to 1400 K in 9 ps and then to 100 K, and relaxed it. r²SCAN at 500 eV (PAW, Γ point, dipole correction) then relaxed it for up to 12 steps, towards 0.12 eV/Å. Atoms tagged 0 stayed where the potentials put them, and those tagged 2 moved as one body. The undoped stacks' and crystalline oxides' values were calculated beforehand in the DFT code, with the same PAW files. A threshold shift is the vacuum step of a blank, which is the same stack with a layer of HfO₂, less this stack's.", "check_against_measurements": "This method missed its check: for six elements, differences between mean shifts were 0.32 V off, where 0.25 was allowed and predicting no change gives 0.44. That supports a large change's direction, and not its size. The other quantities are unchecked. No measured shift was compared for Ca. Measured with Sc alone, in other stacks: −0.05 V for a whole film of its oxide, with fixed charge taken out (Adachi et al., ECS Transactions 11(4), 157, 2007).", "limits": "There is no silicon channel, gate metal or fixed charge, and the layer was put at the interface by hand. The potentials have no explicit long-range electrostatics. PET-MAD's energies favour large dipoles more than r²SCAN's do, so it probably exaggerates differences between layers. The slab's free faces can set its gap. The melt's height is fixed by an assumed volume for each oxide, which the added thickness mostly repeats.", "note": "This is one small glass. Its step scatters from glass to glass by 0.6 to 1.2 V, depending on the layer, so only the mean of many is a prediction. A state's shares are as the DFT code divides it among the atoms, and another division would give other shares.", "zero_of_the_shifts": "The blank only adds HfO₂ to HfO₂, which should shift nothing, yet its vacuum step lies 0.26 ± 0.05 V from that of the stack with no layer, for an unknown cause. So the zero of these shifts is unsure by about that much, and those from the blank were mostly more negative than the measured ones.", "threshold_shift_of_all_cells_V": {"mean": -0.496, "standard_error": 0.076, "cells": 128, "mean_from_the_stack_with_no_layer": -0.231}, "r2SCAN": {"vacuum_step_hafnia_less_silica_eV": -1.819, "slab_gap_eV": 3.987, "highest_filled_state_shares": {"Si": 0.04, "O": 0.94, "Hf": 0.0, "Ca": 0.02, "Sc": 0.0}, "lowest_empty_state_shares": {"Si": 0.0, "O": 0.39, "Hf": 0.61, "Ca": 0.0, "Sc": 0.0}, "threshold_shift_V": -0.323, "largest_force_left_eV_per_angstrom": 0.065, "dopants": {"Ca": {"effective_coordination_number": 4.49, "oxygen_bond_angstrom": 2.308, "share_of_its_oxygens_on_Si": 0.5, "share_of_its_oxygens_on_Hf": 0.5}, "Sc": {"effective_coordination_number": 5.05, "oxygen_bond_angstrom": 2.074, "share_of_its_oxygens_on_Si": 0.35, "share_of_its_oxygens_on_Hf": 0.7}}, "Si_O_Si_bridges": 42, "oxygens_on_one_Si": 12, "O_O_bonds": 0}, "structure_from_the_learned_potentials": {"cell_angstrom": [10.5, 10.5, 29.0], "elements": "Si Si O O O Si O Si Si O O Si O O Si O O O O O O Si O O Si Si Si Si O O O Si O O O O Si O Si O O O O O Si O O O Si O O Si O Si O O Si O O O Si O Si O O O O O Si O Si O Hf O Hf O O O O O O O O O Hf Hf Hf Hf O O O O O O O Hf Hf Hf O O O O O Hf Hf O O O O Hf O Hf O O O Hf O Hf Hf O Hf O O Hf O O O O Hf Hf Hf O Hf O O O O O Hf O Hf O O O Ca O Ca O O O O Ca Sc Sc O Ca O O Sc O Sc O", "tags": "110100111011100001001011010000100110001000000011011111000101111100111011111111111121212121222112112221222221222212122122121212212121112121111222111111111111111111", "positions_angstrom": [[9.895, 5.245, 12.774], [5.73, 7.516, 9.811], [6.332, 1.3, 5.496], [3.572, 4.546, 12.094], [5.314, 8.679, 8.704], [4.929, 1.329, 6.35], [4.953, 2.324, 11.557], [7.767, 4.275, 10.845], [10.033, 10.386, 11.999], [9.841, 3.925, 7.223], [6.156, 4.676, 11.052], [9.972, 2.403, 13.289], [0.554, 2.482, 12.088], [1.359, 10.039, 5.743], [8.41, 9.022, 7.69], [3.289, 8.158, 5.923], [5.456, 6.79, 6.719], [2.304, 7.529, 15.819], [3.045, 9.826, 7.936], [9.927, 9.384, 7.261], [4.476, 6.642, 10.29], [8.284, 3.799, 7.685], [2.519, 1.831, 10.609], [9.087, 1.032, 12.805], [10.483, 0.13, 6.388], [8.229, 5.791, 16.18], [7.74, 1.018, 6.27], [6.879, 6.454, 7.414], [4.402, 2.863, 6.43], [0.426, 1.409, 7.258], [0.134, 0.523, 10.615], [3.821, 6.833, 6.702], [3.861, 0.31, 5.66], [5.669, 3.844, 13.491], [10.077, 6.441, 13.866], [8.003, 7.577, 7.085], [0.567, 2.962, 7.649], [3.082, 6.84, 8.18], [0.915, 1.996, 10.571], [7.867, 2.301, 7.257], [8.279, 9.181, 9.282], [9.19, 0.723, 5.517], [6.716, 6.516, 9.033], [3.444, 5.372, 6.076], [4.472, 10.071, 8.709], [1.948, 3.514, 7.075], [9.415, 3.89, 13.552], [4.242, 0.001, 10.251], [2.856, 9.693, 6.305], [0.897, 4.966, 12.28], [7.903, 2.92, 11.654], [3.432, 5.819, 9.345], [6.572, 8.127, 11.044], [5.827, 4.881, 14.735], [8.104, 3.951, 9.277], [0.556, 2.949, 9.267], [3.469, 4.04, 7.025], [9.545, 4.826, 16.434], [7.447, 10.14, 7.052], [8.791, 5.4, 11.54], [5.04, 3.938, 11.976], [3.582, 0.473, 12.804], [2.313, 5.631, 11.888], [2.556, 7.0, 12.61], [3.98, 4.497, 8.53], [5.157, 0.792, 7.883], [2.156, 5.575, 10.25], [6.919, 0.199, 11.053], [3.777, 1.113, 11.353], [7.414, 4.981, 6.989], [7.632, 9.332, 10.746], [8.919, 9.178, 11.77], [5.866, 3.854, 18.138], [0.398, 7.524, 17.633], [7.646, 1.212, 19.309], [0.967, 4.714, 18.562], [2.042, 4.938, 16.11], [7.603, 8.072, 18.025], [9.397, 7.778, 19.855], [10.282, 1.941, 14.791], [3.81, 5.045, 18.086], [4.263, 7.611, 17.61], [2.385, 9.456, 23.495], [5.802, 7.83, 19.834], [2.383, 2.772, 21.97], [2.398, 3.408, 17.625], [5.882, 8.021, 21.975], [9.334, 9.11, 17.648], [4.133, 6.618, 21.489], [5.984, 2.583, 19.804], [9.384, 9.452, 23.5], [7.632, 9.14, 21.683], [2.382, 1.396, 23.442], [9.401, 10.497, 19.249], [4.305, 2.503, 17.901], [4.135, 0.107, 23.067], [2.611, 9.118, 17.295], [9.619, 3.747, 18.257], [2.383, 6.647, 23.445], [0.633, 9.14, 21.68], [0.636, 6.619, 21.488], [0.503, 9.732, 13.074], [0.633, 3.89, 21.677], [5.883, 2.773, 21.97], [7.634, 0.106, 23.068], [2.381, 4.205, 23.496], [7.631, 6.62, 21.489], [9.181, 5.3, 19.43], [4.132, 1.369, 21.486], [7.634, 5.356, 23.068], [0.636, 1.368, 21.484], [9.383, 2.772, 21.969], [9.392, 2.495, 19.857], [5.884, 4.201, 23.499], [4.28, 10.264, 17.583], [4.133, 5.356, 23.071], [7.634, 1.368, 21.485], [7.594, 6.595, 19.361], [0.634, 5.356, 23.068], [9.384, 6.643, 23.443], [0.765, 0.926, 19.372], [4.134, 3.89, 21.682], [2.371, 7.357, 19.735], [9.383, 8.022, 21.974], [0.485, 2.233, 17.737], [4.136, 9.142, 21.678], [9.383, 1.392, 23.438], [5.915, 5.296, 19.566], [2.384, 8.023, 21.973], [4.141, 1.069, 19.346], [0.634, 0.107, 23.066], [9.51, 9.966, 15.868], [4.244, 6.553, 19.415], [2.508, 10.089, 15.566], [5.883, 9.45, 23.504], [7.447, 0.061, 17.594], [9.384, 4.203, 23.497], [2.361, 2.448, 19.665], [3.658, 6.106, 16.217], [7.715, 2.788, 17.805], [0.482, 6.517, 19.38], [5.884, 1.39, 23.437], [7.634, 3.89, 21.68], [5.88, 6.642, 23.445], [8.089, 1.288, 15.784], [2.51, 10.35, 19.474], [2.557, 8.962, 13.471], [6.438, 1.092, 14.376], [0.861, 10.125, 17.667], [5.917, 0.061, 19.668], [2.444, 2.219, 16.052], [9.204, 8.514, 14.093], [5.96, 9.243, 18.197], [0.949, 0.889, 15.958], [4.854, 6.174, 14.637], [4.232, 1.224, 15.064], [7.372, 5.36, 14.87], [7.276, 5.519, 17.487], [0.518, 6.311, 15.826], [5.306, 4.159, 16.095], [6.876, 1.494, 12.485], [8.913, 7.247, 16.002]]}, "structure_after_r2SCAN": {"cell_angstrom": [10.5, 10.5, 29.0], "elements": "Si Si O O O Si O Si Si O O Si O O Si O O O O O O Si O O Si Si Si Si O O O Si O O O O Si O Si O O O O O Si O O O Si O O Si O Si O O Si O O O Si O Si O O O O O Si O Si O Hf O Hf O O O O O O O O O Hf Hf Hf Hf O O O O O O O Hf Hf Hf O O O O O Hf Hf O O O O Hf O Hf O O O Hf O Hf Hf O Hf O O Hf O O O O Hf Hf Hf O Hf O O O O O Hf O Hf O O O Ca O Ca O O O O Ca Sc Sc O Ca O O Sc O Sc O", "tags": "110100111011100001001011010000100110001000000011011111000101111100111011111111111121212121222112112221222221222212122122121212212121112121111222111111111111111111", "positions_angstrom": [[9.862, 5.18, 12.684], [5.72, 7.513, 9.804], [6.332, 1.3, 5.496], [3.513, 4.468, 11.998], [5.314, 8.679, 8.704], [4.929, 1.329, 6.35], [4.91, 2.271, 11.442], [7.714, 4.255, 10.82], [9.987, 10.383, 11.964], [9.841, 3.925, 7.223], [6.1, 4.633, 10.972], [9.946, 2.352, 13.267], [0.566, 2.39, 12.099], [1.359, 10.039, 5.743], [8.41, 9.022, 7.69], [3.289, 8.158, 5.923], [5.456, 6.79, 6.719], [2.282, 7.362, 15.756], [3.045, 9.826, 7.936], [9.927, 9.384, 7.261], [4.468, 6.641, 10.293], [8.284, 3.799, 7.685], [2.478, 1.753, 10.563], [9.034, 1.013, 12.771], [10.483, 0.13, 6.388], [8.218, 5.635, 16.034], [7.74, 1.018, 6.27], [6.879, 6.454, 7.414], [4.402, 2.863, 6.43], [0.426, 1.409, 7.258], [0.054, 0.514, 10.563], [3.821, 6.833, 6.702], [3.861, 0.31, 5.66], [5.629, 3.733, 13.368], [10.102, 6.362, 13.77], [8.003, 7.577, 7.085], [0.567, 2.962, 7.649], [3.082, 6.84, 8.18], [0.881, 1.958, 10.548], [7.867, 2.301, 7.257], [8.279, 9.181, 9.282], [9.19, 0.723, 5.517], [6.716, 6.516, 9.033], [3.444, 5.372, 6.076], [4.472, 10.071, 8.709], [1.948, 3.514, 7.075], [9.412, 3.845, 13.498], [4.219, -0.062, 10.254], [2.856, 9.693, 6.305], [0.831, 4.871, 12.128], [7.869, 2.908, 11.631], [3.434, 5.821, 9.336], [6.549, 8.123, 11.046], [5.815, 4.765, 14.602], [8.104, 3.951, 9.277], [0.556, 2.949, 9.267], [3.469, 4.04, 7.025], [9.538, 4.688, 16.304], [7.447, 10.14, 7.052], [8.714, 5.393, 11.519], [4.983, 3.873, 11.866], [3.567, 0.44, 12.774], [2.257, 5.556, 11.824], [2.492, 6.881, 12.623], [3.98, 4.497, 8.53], [5.157, 0.792, 7.883], [2.127, 5.597, 10.196], [6.892, 0.199, 10.998], [3.74, 1.068, 11.318], [7.414, 4.981, 6.989], [7.603, 9.328, 10.726], [8.884, 9.164, 11.753], [5.865, 3.658, 17.971], [0.319, 7.284, 17.484], [7.645, 0.983, 19.136], [0.958, 4.49, 18.396], [2.046, 4.761, 15.94], [7.606, 7.869, 17.911], [9.39, 7.536, 19.71], [10.21, 1.877, 14.773], [3.781, 4.856, 17.928], [4.286, 7.438, 17.472], [2.379, 9.188, 23.324], [5.799, 7.599, 19.679], [2.376, 2.504, 21.799], [2.381, 3.214, 17.436], [5.876, 7.752, 21.805], [9.324, 8.894, 17.478], [4.127, 6.349, 21.319], [5.958, 2.348, 19.623], [9.378, 9.184, 23.329], [7.626, 8.871, 21.512], [2.376, 1.128, 23.271], [9.398, 10.271, 19.089], [4.307, 2.315, 17.694], [4.129, -0.162, 22.896], [2.648, 8.973, 17.168], [9.613, 3.53, 18.084], [2.377, 6.378, 23.274], [0.627, 8.871, 21.509], [0.63, 6.35, 21.318], [0.483, 9.746, 13.032], [0.627, 3.621, 21.506], [5.877, 2.504, 21.799], [7.628, -0.163, 22.897], [2.374, 3.936, 23.326], [7.625, 6.351, 21.318], [9.17, 5.065, 19.267], [4.126, 1.1, 21.315], [7.627, 5.088, 22.898], [0.629, 1.099, 21.313], [9.377, 2.503, 21.799], [9.384, 2.265, 19.684], [5.878, 3.932, 23.328], [4.339, 10.116, 17.369], [4.126, 5.088, 22.9], [7.628, 1.099, 21.314], [7.587, 6.368, 19.205], [0.628, 5.087, 22.897], [9.377, 6.374, 23.272], [0.763, 0.701, 19.186], [4.127, 3.622, 21.511], [2.358, 7.136, 19.57], [9.377, 7.753, 21.803], [0.477, 2.013, 17.583], [4.13, 8.874, 21.508], [9.377, 1.123, 23.268], [5.9, 5.067, 19.407], [2.378, 7.754, 21.802], [4.169, 0.879, 19.151], [0.628, -0.162, 22.895], [9.51, 9.798, 15.714], [4.237, 6.34, 19.249], [2.512, 9.91, 15.431], [5.876, 9.182, 23.333], [7.448, -0.154, 17.431], [9.378, 3.934, 23.326], [2.368, 2.207, 19.501], [3.649, 5.948, 16.078], [7.705, 2.587, 17.639], [0.467, 6.287, 19.214], [5.878, 1.122, 23.266], [7.628, 3.622, 21.509], [5.874, 6.373, 23.274], [8.074, 1.11, 15.65], [2.547, 10.122, 19.213], [2.539, 8.908, 13.324], [6.402, 1.008, 14.296], [0.842, 9.9, 17.493], [5.917, -0.166, 19.509], [2.393, 2.028, 15.886], [9.179, 8.388, 13.965], [5.958, 9.016, 18.035], [0.904, 0.667, 15.776], [4.868, 6.075, 14.514], [4.243, 1.032, 15.082], [7.368, 5.2, 14.722], [7.261, 5.334, 17.332], [0.529, 6.15, 15.685], [5.28, 4.039, 15.952], [6.804, 1.488, 12.433], [8.84, 7.114, 15.855]]}, "run_times": ["melt and quench of 2 cells with the learned potential PET-MAD, 64 runs (162 atoms): 2,606 to 8,072 s each on 4 vCPUs (AMD EPYC, Intel Xeon).", "r²SCAN relaxation, 128 runs (162 atoms): 84 to 991 s each on 16 vCPUs (AMD EPYC, Intel Xeon).", "HSE06 single point, 4 runs (162 atoms): 425 to 813 s each on 16 vCPUs (AMD EPYC, Intel Xeon)."]}